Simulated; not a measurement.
{"step": "PtF6* + AlH3* → PtF5* + AlH3F*", "face": "Pt(111)", "about": "Part of a network of reactions for the thermal atomic layer deposition of Pt on itself. The slab was cut from the crystal at rev-vdW-DF2's lattice (a = 3.954 Å), and is 6.8 Å thick, with its lowest 50% of atoms held. In rev-vdW-DF2's tests of this slab with Cl, CO and an adatom, a finer k-mesh than the energies' moved an energy of adsorption by up to 0.02 eV (1.5%), a wider cell (where the site was the same) by 0.03 eV (1.7%), and more held layers by 0.04 eV (2.7%), where the percentages are of those energies' mean size.", "method": "Plane-wave PAW DFT in our DFT code. rev-vdW-DF2 made the structures and vibrations, from starts that learned potentials proposed, and r²SCAN+rVV10, optB88-vdW and RPBE are single points on those structures. optB88-vdW is close kin to rev-vdW-DF2, so their agreement shows little, and RPBE has no dispersion, so it binds large fragments too weakly. A star marks what is adsorbed. Each fragment is alone in its cell on a clean face, where a film that grows is crowded and rough. Energies are electronic, with no zero-point energy unless they say so. The slab is Pt76, with its lowest 38 atoms held, in a cell of 1.29 nm² by 25 Å, with a dipole correction. Its k-mesh is 2×2 shifted for structures and 3×3 shifted for energies, which are extrapolated from a Gaussian smearing of 0.2 eV. Each energy had a search for lower electronic states. rev-vdW-DF2's also tested for a magnet, and the other methods have spin only where it found one. Reactants and products are each at their lowest found, and apart, from runs that aren't among those timed here. For a metal complex that any cycle doses, a whole silane, H2, O2, O3 and N2O, that is only among the forms in which it lands from the gas.", "search": "The learned potential PET-MAD began 36 scans and 80 guesses with the bonds half made, and refined the lowest.", "known_errors": ["Against 9 binding energies of H, O and small molecules on Ru, Rh and Ir, derived from measurements, the mean absolute error was 0.33 eV (29% of the mean size) in rev-vdW-DF2, 0.49 (43%) in r²SCAN+rVV10, 0.33 (29%) in optB88-vdW and 0.29 (25%) in RPBE. In rev-vdW-DF2, all of them were too strong. RPBE's error is mostly that of NH₃ and two alkanes, which it binds too weakly or not at all. In rev-vdW-DF2, 7 differences between them of over 0.2 eV (0.61 on average) were 25% off, and 100% had the right sign. So rev-vdW-DF2 missed our pass mark (0.2 eV and 25%, with differences under 50% off and 85% right in sign). Trends between faces are barely tested. No measured case had a halogen, a precursor or a large ligand, or was on Mo or a compound.", "In all 26 whole reactions that were checked against tabulated enthalpies (of metal halides, carbonyls and RuO₄), all four methods put the way from the gaseous precursor to the film too far uphill, by a mean 1.6 to 1.9 eV a molecule (47% to 57% of the mean size). Their spread doesn't show this error, and how it's shared among the steps is unknown.", "A random 162 steps were searched again on PET-MAD alone, about three times as hard and from another seed. In rev-vdW-DF2 its top was over 0.1 eV lower (about 14% of a typical barrier) in 24, and that much higher in 11. Only 10 of the lower ones were converged saddles that lead to the products, and those were at most 0.5 eV lower.", "As a test of the program alone, VASP made r²SCAN+rVV10 single points on the same structures for 1099 steps of smaller fragments without spin. Its barriers differed from our DFT code's by a mean 0.004 eV (0.6% of their mean size), and by at most 0.03."], "outcome": "Its barrier is unknown, which doesn't show that the step is slow. The search with the potential found no path from these reactants to these products.", "notes": ["AlH3F* has no energy, as it relaxed to AlF* + 3 H*.", "PtF6* is taken as it lands from the gas, with no full bond from its Pt to the slab. A form with one may be much lower, and may be the one in which it lands on another face."], "run_times": ["a search for a fragment's poses with the learned potential PET-MAD (83 atoms): 979 s on 16 vCPUs (Intel Xeon).", "a search for a step's saddles with the learned potential PET-MAD (87 atoms): 1,885 s on 16 vCPUs (AMD EPYC)."]}